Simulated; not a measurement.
{"formula": "Mg4NiPt2", "space_group": "R-3m", "property": "Bader charges", "method": {"name": "r²SCAN, with Bader's analysis of the density", "program": "our DFT code", "known_error": "In our tests on over 100 crystals, our DFT code's and VASP's mean charges of an element differed by 0.01 e in the median, and by about 0.3 e at most, in perchlorates, where our DFT code's match a calculation with all the electrons."}, "notes": ["A Bader charge is not an oxidation state: in a salt it's usually smaller, and in an alloy it also counts how the atoms share the space.", "Our own script averages the atoms' charges, and gives any maximum of the density on a bond between two like atoms of a non-metal or metalloid to those atoms.", "Electrons between the atoms, as in an electride, count as an atom's unless the density has a maximum there.", "The values leave out spin–orbit coupling."], "values": {"mean_charges_e": {"Mg": 1.57, "Ni": -0.72, "Pt": -2.78}, "mean_basin_volumes_Å3": {"Mg": 6.0, "Ni": 18.0, "Pt": 38.1}}, "structure": {"cell": {"a": 4.41, "c": 21.06}, "sites": [["Mg", "6c", 0, 0, 0.1278], ["Mg", "6c", 0, 0, 0.381], ["Ni", "3a", 0, 0, 0], ["Pt", "6c", 0, 0, 0.2556]], "relaxed_in": "r²SCAN", "starting_structure": "a calculated one from the Alexandria database"}, "ground_state": {"method": "r²SCAN", "program": "our DFT code", "energy_above_hull_meV_per_atom": 55, "magnetic_order": "none"}, "run_times": {"this_property": ["Our DFT code, r²SCAN single point with Bader charges (7 atoms, 864 k-points): 17 s on 4 vCPUs (AMD EPYC)."]}}